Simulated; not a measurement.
{"reaction": "[WOF₃(OH)(H₂O)] + HF ⇌ [WOF₄(H₂O)] + H₂O", "what": "Exchange of hydroxide, oxide or water for HF, to give W(VI) with 4 × fluoride, at a net charge of 0", "ligand": {"name": "fluoride", "as_a_neutral_molecule": "HF", "SMILES_without_its_movable_protons,_and_with_its_donors_numbered": "[F-:1]"}, "about": "An equilibrium in water at 25 °C and infinite dilution, of the sort that decides what wet etches, cleans and polishes dissolve and keep in solution. A complex here has one central atom, and is given in its lowest form found, with whatever number of bound waters that has. Ions and ligands are crossed to fill series, so many of these species would really precipitate, polymerise or react further, or form too slowly to be seen, and none of that is considered.", "series": ["Exchange of hydroxide, oxide or water for HF, to give M(VI) with 4 × fluoride, at a net charge of 0", "Exchange of hydroxide, oxide or water for L, with a charge of 0, to give W(VI) with 4 × L, at a net charge of 0", "Exchange of hydroxide, oxide or water for HF, to give W(VI) with n × fluoride, at a net charge of 0", "Exchange of hydroxide, oxide or water for HF, to give W(VI) with 4 × fluoride, at a net charge of q"], "method": {"solvent": "There are two models of the water, both inside a continuum. The fuller one gives each solute 12 explicit outer waters, beyond any that are bound to its centre. The other has no outer waters. The continuum has no hydrogen bonds, and hydrates small or highly charged ions too weakly, so without outer waters a reaction that neutralises charge is often too favourable by many powers of ten.", "structures": "The learned potential OrbMol-v2, with a cheap continuum and corrections from DFT, searched the number of bound waters, the donors, the protons' places, the shape and the conformation. The lowest forms were then relaxed in B3LYP-D4 by PySCF, in C-PCM water with SMD's radii, with def2-SVP on H to F, def2-TZVP on heavier atoms (less the main groups' f functions), and diffuse functions on N, chalcogens and halogens. They were ranked by their free energy in ωB97M-V, the main method, less 8 kJ/mol for each bound water, which is our estimate of its gain from outer waters. The lowest was given outer waters, as were any close second and any likely form with one or two more bound waters, which may last only among outer ones. The lowest of those was then taken, by that method and the potential's vibrations, or by DFT's own where those were in doubt. It's used in every method. The model with no outer waters uses the form from which that cluster was begun, which needn't be its own lowest. Except under its clusters, a species is described below as it is with no outer waters.", "outer_waters": "The learned potential searched about 250 arrangements of the outer waters on that form, and B3LYP-D4 relaxed the whole of the likeliest cluster in which the solute keeps its protons and ligands. Its vibrations are from one-sided differences of DFT's forces, less the potential's estimate of their anharmonic error. A solute X has the chemical potential of X(H₂O)₁₂, less that of (H₂O)₁₂ at a twelfth of the liquid's concentration. One minimum so stands for the liquid's many arrangements. Bound waters may come off as it relaxes, which leaves more than 12 outer ones, and those further ones are subtracted at water's own chemical potential. The solute's conformation isn't searched again among the waters, so it may keep an inner hydrogen bond that they would really open. A free ligand, or an ion with only water's ligands, usually has the mean of two or three independent searches. Any CCSD(T) value with outer waters is ωB97M-V's, plus what CCSD(T) changes in the reaction without them, in which each proton is for this counted as H₃O⁺ less H₂O. There is none if a species has another form among the waters.", "free_energies": "All methods share the terms for nuclear motion: a rigid rotor with B3LYP-D4's unscaled harmonic vibrations, from differences of its forces, with Grimme's free-rotor entropy for modes under about 100 cm⁻¹. Small imaginary wavenumbers, which waters' nearly free turns often give, count as real. The terms include the spin's multiplicity and the symmetry number, which for a complex and its clusters is that of its donors on the nearest ideal polyhedron, halved if it's chiral and its ligand isn't. A linear complex has the whole molecule's, if that is larger. Other forms, conformers and orbital degeneracy aren't counted. Solutes are at 1 mol/L, and water is the pure liquid.", "stand_ins": "So it searched again, with a closed-shell element standing in for the centre, for the outer waters of [WOF₃(OH)(H₂O)], and for the outer waters of [WOF₄(H₂O)]. DFT relaxed both results with the real element, and the second was taken if it was clearly lower or a new form.", "energies": "Final energies are single points by PySCF, in the def2-TZVPD basis with density fitting, in SMD's continuum of water at 25 °C, with SMD18's radii for Br and I and at least 2 Å for each metal. Elements past Kr have def2's scalar-relativistic core potentials, and there is no other relativity, no spin–orbit coupling and no counterpoise correction. The second continuum is C-PCM, with 1.2 times the van der Waals radii (1.32 Å for H, and at least 2.4 Å for metals) and no surface tensions. The values in a vacuum are on the same structures. There most ions with two or more negative charges don't bind their last electrons, which only the basis holds in. CCSD(T) is a composite estimate of its basis limit in a vacuum, with ωB97M-V's solvation energy added: Hartree–Fock in quadruple zeta, MP2's correlation extrapolated from triple and quadruple zeta (both by PySCF), and Psi4's DLPNO-CCSD(T) less its local MP2 in triple zeta, with its normal cut-offs, but for a tight one on pairs and looser ones on triples. The bases are jun-cc-pV(n+d)Z for H, B to F and Al to Cl, cc-pwCVnZ for the d block, and aug-cc-pwCVnZ less its highest diffuse shell for the heavier p block, with core potentials from Cu on. The d block's outer cores and the heavier p block's d shells are correlated, and other cores are frozen. On 14 small reactions of ours, the local approximation was 0.014 eV (0.6% of their mean size) from canonical CCSD(T) on average, and at most 0.04 eV (3%), and bound every complex a little too weakly. The local approximation can err more for a metal's oxo ions than for other species. On seven such reactions it was within 0.04 eV of canonical CCSD(T) for four, and off by 1.0, 2.2 and 2.3 powers of ten for the rest, the last being for HMnO₄'s pKa with no outer waters, which it puts at −2.0 against the canonical −4.3 (about 50% off).", "water": "With outer waters, a water molecule's chemical potential is the step from (H₂O)₁₂ to (H₂O)₁₃, by the means of about 16 searches of each. Without them, it's that of one molecule in the continuum, at 55.34 mol/L.", "properties": "Charges, spins and Wiberg's bond orders are of ωB97M-V's orbitals in SMD, in intrinsic atomic orbitals that are built on the free atoms' Hartree–Fock orbitals. The frontier levels are that calculation's too, where the lowest empty one is often a diffuse state, and the dipole is about the centre of mass.", "tests": "Of 464 species that were searched again with twice the starts, 13 came out over 14 kJ/mol lower with outer waters, which is 2.5 powers of ten in a constant, and 13 as much higher. The largest fall was 25 kJ/mol. Of 925 searches of outer waters on ions that had several, 1 ended over 25 kJ/mol above their middle one, or the lower of two. Such a stray is left out, but wouldn't be noticed in a complex with a ligand, which nearly always has only one. In 189 reactions with no outer waters, ωB97M-V/def2-QZVPPD was 2.9 kJ/mol from the main method on average (4.2% of their free energies' mean size). In 189 reactions with no outer waters, ωB97M-V by Psi4 was 0.9 kJ/mol from the main method on average (1.3% of their free energies' mean size).", "runs": "The runs below include those on rival forms, whose warnings needn't apply to the forms that are used."}, "results": [{"model": "with 12 outer waters", "equation": "[WOF₃(OH)(H₂O)] + HF ⇌ [WOF₄(H₂O)] + H₂O", "known_error": "We found too few measured constants of this sort to check it. As a rough guide, this is the check of our binding constants. Against 553 binding constants that were measured, or follow from measured constants, ωB97M-V's values with 12 outer waters were 2.5 powers of ten off on average (50% of their mean size), with a mean error of +1.8.", "scatter": "Independent searches of one solute's outer waters scatter by about 6 kJ/mol, which here is a standard deviation of about 1.5 in the value.", "log₁₀ K of exchange": {"ωB97M-V": -4.8, "PBE0-D3(BJ)": -6.6, "r²SCAN-D4": -6.7, "CCSD(T)": -5.1}, "agreement": "The 4 methods agree in sign, and span 1.9, or 40% of ωB97M-V's value. They share the structures and the model of the water, whose errors aren't in that spread."}, {"model": "with no outer waters", "equation": "[WOF₃(OH)(H₂O)] + HF ⇌ [WOF₄(H₂O)] + H₂O", "known_error": "We found too few measured constants of this sort to check it. As a rough guide, this is the check of our binding constants. Against 553 binding constants that were measured, or follow from measured constants, ωB97M-V's values with no outer waters were 9.3 powers of ten off on average (185% of their mean size), with a mean error of +9.3.", "log₁₀ K of exchange": {"ωB97M-V": 1.9, "PBE0-D3(BJ)": 1.4, "r²SCAN-D4": 2.3, "LC-ωPBE-D3(BJ)": 2.4, "CCSD(T)": 1.6}, "agreement": "The 5 methods agree in sign, and span 1.0, or 53% of ωB97M-V's value. They share the structures and the model of the water, whose errors aren't in that spread.", "in_another_continuum": {"ωB97M-V in C-PCM": 1.7}}], "free_energy's_parts_kJ_per_mol": {"ωB97M-V energy in a vacuum": -50.3, "ωB97M-V SMD solvation": 27.2, "B3LYP-D4 nuclear motion, with spin and symmetry": 12.2, "total with no outer waters": -11.0, "ωB97M-V change to the model with outer waters": 38.1, "total with 12 outer waters": 27.1}, "species": [{"species": "[WOF₃(OH)(H₂O)]", "spin": "singlet", "coordination_number": 6, "shape": "distorted octahedral", "opposite_each_other": ["F and F", "F and OH", "H₂O and O"], "bonds_to_the_centre": [{"donor": "F", "B3LYP-D4_lengths_Å": [1.898, 1.899, 1.914], "ωB97M-V_bond_orders": [0.67, 0.67, 0.63]}, {"donor": "O", "B3LYP-D4_lengths_Å": [1.7], "ωB97M-V_bond_orders": [1.87]}, {"donor": "OH", "B3LYP-D4_lengths_Å": [1.872], "ωB97M-V_bond_orders": [0.99]}, {"donor": "H₂O", "B3LYP-D4_lengths_Å": [2.337], "ωB97M-V_bond_orders": [0.21]}], "ωB97M-V_charges_e": {"W": 2.28, "F, on average": -0.53, "O": -0.56, "OH": -0.29, "H₂O": 0.15}, "most_positive_proton": {"on": "O", "ωB97M-V_charge_e": 0.443, "B3LYP-D4_bond_length_Å": 0.973}, "ωB97M-V_levels_eV": {"highest filled": -12.179, "lowest empty": -0.556}, "ωB97M-V_dipole_D": 9.75, "ωB97M-V_SMD_solvation_energy_kJ_per_mol": -99.8, "CCSD_T1_diagnostic": 0.0204, "B3LYP-D4_zero_point_energy_kJ_per_mol": 125.0, "symmetry_number": 1, "searched": {"relaxations by the learned potential": 352, "constitutions ranked by DFT": 15, "forms that DFT began to relax": 5}, "its_clusters_with_outer_waters": [{"hydrogen_bonds_given_to_the_outer_waters": 3, "hydrogen_bonds_taken_from_them": 2, "ωB97M-V_charge_on_them_e": 0.31, "B3LYP-D4_bonds_to_the_centre_Å": {"F": [1.907, 1.913, 1.936], "O": [1.713], "OH": [1.838], "H₂O": [2.268]}, "ωB97M-V_chemical_potential_less_that_with_no_outer_waters_kJ_per_mol": -10.0}]}, {"species": "HF", "spin": "singlet", "most_positive_proton": {"on": "F", "ωB97M-V_charge_e": 0.511, "B3LYP-D4_bond_length_Å": 0.936}, "ωB97M-V_most_negative_donor's_charge_e": -0.51, "ωB97M-V_levels_eV": {"highest filled": -14.327, "lowest empty": 2.126}, "ωB97M-V_dipole_D": 2.17, "ωB97M-V_SMD_solvation_energy_kJ_per_mol": -17.9, "CCSD_T1_diagnostic": 0.01, "B3LYP-D4_zero_point_energy_kJ_per_mol": 23.4, "symmetry_number": 1, "searched": {"relaxations by the learned potential": 88, "constitutions ranked by DFT": 1, "forms that DFT began to relax": 1}, "its_clusters_with_outer_waters": [{"hydrogen_bonds_given_to_the_outer_waters": 1, "hydrogen_bonds_taken_from_them": 2, "ωB97M-V_charge_on_them_e": 0.17, "ωB97M-V_chemical_potential_less_that_with_no_outer_waters_kJ_per_mol": -12.1}, {"hydrogen_bonds_given_to_the_outer_waters": 1, "hydrogen_bonds_taken_from_them": 1, "ωB97M-V_charge_on_them_e": 0.16, "ωB97M-V_chemical_potential_less_that_with_no_outer_waters_kJ_per_mol": -9.1}, {"hydrogen_bonds_given_to_the_outer_waters": 1, "hydrogen_bonds_taken_from_them": 2, "ωB97M-V_charge_on_them_e": 0.17, "ωB97M-V_chemical_potential_less_that_with_no_outer_waters_kJ_per_mol": -8.6}]}, {"species": "[WOF₄(H₂O)]", "spin": "singlet", "coordination_number": 6, "shape": "distorted octahedral", "opposite_each_other": ["F and F", "F and F", "H₂O and O"], "bonds_to_the_centre": [{"donor": "F", "B3LYP-D4_lengths_Å": [1.881, 1.882, 1.884, 1.885], "ωB97M-V_bond_orders": [0.71, 0.71, 0.71, 0.71]}, {"donor": "O", "B3LYP-D4_lengths_Å": [1.693], "ωB97M-V_bond_orders": [1.91]}, {"donor": "H₂O", "B3LYP-D4_lengths_Å": [2.295], "ωB97M-V_bond_orders": [0.23]}], "ωB97M-V_charges_e": {"W": 2.35, "F, on average": -0.5, "O": -0.53, "H₂O": 0.16}, "most_positive_proton": {"on": "O", "ωB97M-V_charge_e": 0.449, "B3LYP-D4_bond_length_Å": 0.973}, "ωB97M-V_levels_eV": {"highest filled": -12.825, "lowest empty": -1.131}, "ωB97M-V_dipole_D": 6.41, "ωB97M-V_SMD_solvation_energy_kJ_per_mol": -59.8, "CCSD_T1_diagnostic": 0.0203, "B3LYP-D4_zero_point_energy_kJ_per_mol": 95.4, "symmetry_number": 4, "searched": {"relaxations by the learned potential": 352, "constitutions ranked by DFT": 14, "forms that DFT began to relax": 5}, "B3LYP-D4_harmonic_wavenumbers_cm⁻¹": "61 133 151 169 194 210 224 280 287 296 305 362 594 614 616 633 668 1030 1585 3732 3803", "B3LYP-D4_atoms_Å": "W 0.000 0.000 0.000; F 1.234 -0.304 -1.388; F 0.197 1.851 -0.295; F 0.292 -1.773 0.566; F -0.655 0.388 1.720; O -1.454 -0.230 -0.836; O 1.965 0.311 1.146; H 2.015 0.974 1.856; H 2.804 0.369 0.656", "its_clusters_with_outer_waters": [{"hydrogen_bonds_given_to_the_outer_waters": 2, "hydrogen_bonds_taken_from_them": 2, "ωB97M-V_charge_on_them_e": 0.17, "B3LYP-D4_bonds_to_the_centre_Å": {"F": [1.88, 1.884, 1.884, 1.902], "O": [1.702], "H₂O": [2.2]}, "ωB97M-V_chemical_potential_less_that_with_no_outer_waters_kJ_per_mol": 9.1}], "the_first_cluster's_B3LYP-D4_atoms_Å": "W 0.000 0.000 0.000; F 0.442 0.659 -1.729; F -1.061 1.529 0.269; F 1.490 -1.148 -0.115; F -0.097 -0.375 1.844; O -1.215 -1.074 -0.518; O 1.569 1.405 0.637; H 1.385 2.394 0.579; H 2.532 1.253 0.292; O 4.133 3.118 -2.002; H 3.162 3.279 -2.112; H 4.486 3.948 -1.647; O -2.939 1.246 2.922; H -2.121 1.572 3.366; H -3.566 1.076 3.640; O 3.925 1.026 -0.244; H 4.128 1.802 -0.823; H 4.577 1.025 0.500; O 1.050 3.980 0.492; H 0.253 4.158 1.066; H 1.763 4.536 0.844; O 3.812 -0.515 3.559; H 3.091 0.154 3.619; H 4.097 -0.665 4.473; O -1.005 6.933 3.129; H -1.049 6.004 2.795; H -1.719 6.993 3.781; O -0.649 2.372 4.009; H -0.687 2.617 4.946; H 0.259 2.006 3.863; O -3.474 3.393 1.290; H -4.223 3.900 1.638; H -3.398 2.603 1.881; O 1.891 1.489 3.418; H 1.793 1.440 2.440; H 2.431 2.281 3.571; O 5.588 0.789 1.918; H 5.824 1.625 2.349; H 4.999 0.325 2.564; O -1.034 4.362 2.131; H -0.877 3.703 2.850; H -1.915 4.106 1.761; O 1.395 3.424 -2.217; H 1.177 3.707 -1.301; H 1.074 2.508 -2.259"}], "run_times": ["a search by a learned potential (OrbMol-v2, with a cheap continuum), with single points by B3LYP-D4 in C-PCM water in PySCF, 4 runs (2 to 13 atoms): 18 to 144 s each on 8 vCPUs (AMD EPYC).", "relaxation of the likeliest forms by B3LYP-D4 in C-PCM water, in PySCF, 3 runs (2 to 10 atoms): 16 to 204 s each on 4 vCPUs (AMD EPYC).", "a search by a learned potential (OrbMol-v2, with a cheap continuum), with single points and forces by B3LYP-D4 in C-PCM water in PySCF, 2 runs (13 to 15 atoms): 124 to 155 s each on 8 vCPUs (AMD EPYC, Intel Xeon).", "vibrations by B3LYP-D4 in C-PCM water, in PySCF, 5 runs (2 to 10 atoms): 5 to 270 s each on 4 vCPUs (AMD EPYC).", "def2-TZVPD single points in PySCF, in four functionals in SMD water, and in ωB97M-V also in C-PCM and a vacuum, 9 runs (2 to 10 atoms): 9 to 242 s each on 4 vCPUs (AMD EPYC, Intel Xeon).", "a search for forms with more bound waters by a learned potential (OrbMol-v2, with a cheap continuum), with single points by B3LYP-D4 in C-PCM water in PySCF, 2 runs (12 to 13 atoms): 24 to 36 s each on 8 vCPUs (AMD EPYC, Intel Xeon).", "a search of outer waters by a learned potential (OrbMol-v2, with a cheap continuum), 5 runs (38 to 46 atoms): 374 to 795 s each on 32 vCPUs (AMD EPYC, Intel Xeon).", "relaxation with outer waters by B3LYP-D4 in C-PCM water, in PySCF, 7 runs (38 to 46 atoms): 313 to 963 s each on 16 vCPUs (AMD EPYC, Intel Xeon).", "a search of outer waters by a learned potential (OrbMol-v2, with a cheap continuum), with a closed-shell stand-in for the centre, 2 runs (45 to 46 atoms): 1,168 to 1,185 s each on 32 vCPUs (AMD EPYC).", "vibrations with outer waters by B3LYP-D4 in C-PCM water, in PySCF, 7 runs (38 to 46 atoms): 856 to 1,802 s each on 32 vCPUs (AMD EPYC, Intel Xeon).", "def2-TZVPD single points in PySCF, in three functionals in SMD water, 2 runs (45 to 46 atoms): 842 to 1,129 s each on 16 vCPUs (AMD EPYC).", "def2-TZVPD single points in PySCF, in three functionals in SMD water, 3 runs (38 atoms): 551 to 857 s each on 8 vCPUs (AMD EPYC, Intel Xeon).", "relaxation of the likeliest forms by B3LYP-D4 in C-PCM water, in PySCF, 2 runs (9 to 12 atoms): 103 to 205 s each on 8 vCPUs (AMD EPYC, Intel Xeon)."]}